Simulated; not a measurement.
{"formula": "Ca4Hg3Sb", "space_group": "I4/mmm", "property": "electric field gradients and quadrupole couplings", "method": {"name": "r²SCAN", "program": "dft", "known_error": "These runs use's own PAW data, which differ from the ground state's."}, "notes": ["The gradients are for atoms at rest. Vzz is the tensor's principal value of largest size. A coupling is the size of eQVzz/h, for the isotope's tabulated quadrupole moment Q (Stone, IAEA, INDC(NDS)-0833, 2021). A site's number counts its element's sites in the structure's order.", "Spin–orbit coupling is left out, which can move the gradients at and beside Hg and Sb. In our tests it moved some heavy elements' by next to nothing, and Bi's in Bi₂Se₃ by over half."], "caution": "Some of these results are doubtful; see the notes after them.", "structure": {"cell": {"a": 5.296, "c": 15.489}, "sites": [["Ca", "8g", 0, 0.5, 0.1298], ["Hg", "2a", 0, 0, 0], ["Hg", "4e", 0, 0, 0.2428], ["Sb", "2b", 0, 0, 0.5]], "relaxed_in": "r²SCAN", "starting_structure": "a calculated one from the Alexandria database"}, "values": {"sites": {"Ca": {"Vzz_1e21_V_per_m2": 0.17, "asymmetry": 0.77, "isotope": "43Ca", "quadrupole_coupling_size_MHz": 0.167, "highest_NQR_line_MHz": 0.034}, "Hg1": {"Vzz_1e21_V_per_m2": -48.2, "asymmetry": 0.0, "Vzz_axis": "along c", "isotope": "201Hg", "quadrupole_coupling_size_MHz": 451, "highest_NQR_line_MHz": 226}, "Hg2": {"Vzz_1e21_V_per_m2": 11.5, "asymmetry": 0.0, "Vzz_axis": "along c", "isotope": "201Hg", "quadrupole_coupling_size_MHz": 108, "highest_NQR_line_MHz": 53.9}, "Sb": {"Vzz_1e21_V_per_m2": -4.27, "asymmetry": 0.0, "isotope": "121Sb", "quadrupole_coupling_size_MHz": 56.0, "highest_NQR_line_MHz": 16.8}}}, "ground_state": {"method": "r²SCAN", "program": "dft", "energy_above_hull_meV_per_atom": 24, "magnetic_order": "none"}, "notes_on_the_results": {"notes": ["At Ca and Sb, a coarser mesh of k-points may change the gradient by up to a quarter, or by 0.04 × 10²¹ V/m² where it is small.", "We haven't compared a gradient at Hg1 and Hg2 with measurement, so the known error doesn't cover it."]}, "run_times": {"this_property": ["r²SCAN single point with electric field gradients (8 atoms, 1,944 k-points): 1.7 min on 4 vCPUs (Intel Xeon).", "r²SCAN single point with electric field gradients on a coarser k-mesh as a check (8 atoms, 864 k-points): 43 s on 4 vCPUs (Intel Xeon).", "Together these used 9.5 vCPU-minutes."]}}